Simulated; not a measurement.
{"formula": "Eu5In2Sb6", "space_group": "Pbam", "property": "magnetic ground state among collinear orders", "method": {"name": "r²SCAN+rVV10", "program": "dft", "known_error": "On compounds whose moments are Eu's in our tests, it told rightly whether a magnet has a net moment or is an antiferromagnet in 40 of 65, gave a net moment to 25 of the 51 antiferromagnets, and gave moments to all 6 that have no magnetic order. Its competing phases and elements may have used any of our builds. Put on one zero, their energies agreed within 0.13 meV per atom in nine of ten, but about one magnetic run in fifty ended in another state."}, "notes": ["The moments are spins alone, and a site's is that within a sphere whose radius is about 0.4 of its atom's shortest bond.", "A label such as Eu1 counts that element's sites, in the structure's order.", "The values with spin–orbit coupling rest on a further run, with no atom moved and the spins started along c. All the others leave it out.", "The polarisation is averaged over about 0.1 eV.", "r²SCAN can make the volume of a compound of divalent Eu 5% too small."], "caution": "Some of these results are doubtful; see the notes after them.", "structure": {"cell": {"a": 12.256, "b": 14.623, "c": 4.574}, "sites": [["Eu", "2a", 0, 0, 0], ["Eu", "4g", 0.0846, 0.2484, 0], ["Eu", "4g", 0.1683, 0.5196, 0], ["In", "4h", 0.1679, 0.7168, 0.5], ["Sb", "4g", 0.1685, 0.8314, 0], ["Sb", "4h", 0.0287, 0.4006, 0.5], ["Sb", "4h", 0.1525, 0.0923, 0.5]], "relaxed_in": "r²SCAN+rVV10", "starting_structure": "a measured one from the Crystallography Open Database"}, "values": {"magnetic_order": "ferromagnetic", "kind_of_order_is_decided_in_this_method": false, "net_moment_μB_per_formula_unit": 34.88, "magnetisation_T": 0.99, "site_moments_μB": {"Eu1": 6.83, "Eu2": 6.84, "Eu3": 6.87, "Sb1": -0.04, "Sb3": -0.07}, "spin_polarisation_at_fermi_level_percent": 71, "with_spin_orbit": {"sizes_of_spin_moments_μB": {"Eu": 6.81}, "net_spin_moment_μB_per_formula_unit": 34.72}, "without_it_on_the_same_k_points": {"sizes_of_spin_moments_μB": {"Eu": 6.85}, "net_spin_moment_μB_per_formula_unit": 34.91}, "list_of_orders": [{"order": "parallel spins", "energy_meV_per_magnetic_atom": 0}, {"order": "spins opposed in none of the Eu1–Eu2 pairs at 3.78 Å and all of the Eu1–Eu3 pairs at 4.08 Å", "energy_meV_per_magnetic_atom": 2.1}, {"order": "spins opposed in none of the Eu1–Eu2 pairs at 3.78 Å and 1/4 of the Eu1–Eu3 pairs at 4.08 Å", "energy_meV_per_magnetic_atom": 3.1}, {"order": "spins opposed in all of the Eu1–Eu2 pairs at 3.78 Å and none of the Eu1–Eu3 pairs at 4.08 Å", "energy_meV_per_magnetic_atom": 7.5}]}, "measured": ["The measured magnetic order is antiferromagnetic, non-collinear, doubling the 4.6 Å axis, at 1.5 K, by neutron diffraction, on a single crystal (Morano et al., arXiv:2311.00622, 2023).", "A real order can be non-collinear, or repeat over a longer distance than any of the few arrangements that are calculated."], "ground_state": {"method": "r²SCAN+rVV10", "program": "dft", "energy_above_hull_meV_per_atom": 0}, "notes_on_the_results": {"notes": ["By their coarse meshes of k-points, the list's energies can be several meV off.", "The magnetic order is undecided, since the lowest states are too close to rank with confidence. One of them has opposed spins and no net moment, and the values are for another.", "This is the lowest state found from 82 collinear starts. The list's distances and energies, per Eu, are from rougher runs with fewer k-points, on the structure relaxed from parallel spins. With the full k-points, and relaxed only where that promised a gain, the best other state lies 1.7 meV per Eu higher. The list leaves out further states, from +3.2 up.", "It isn't a half-metal: the minority spin has a gap of 0.24 eV, but the Fermi level lies 0.16 eV above it. r²SCAN puts europium's filled 4f states too high, which often closes a gap, and then makes its magnetic order and spin polarisation unreliable. In that functional the crystal's electrons nearly fill whole bands, so the real one may well be a semiconductor.", "Spin–orbit coupling takes the ground state's density of states at the Fermi level from 0.24 to 0.62 per eV per atom. So large a change may come from a sharp peak, and is then unreliable.", "r²SCAN+rVV10 can choose the wrong magnetic order in a metal."]}}